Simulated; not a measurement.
{"formula": "PdGeIrO6", "space_group": "P-31c", "property": "band gap", "method": {"name": "HSE06, without phonons or spin–orbit coupling", "program": "dft", "known_error": "In our tests HSE06 and r²SCAN disagreed on which magnets are half-metals, as on Co₂MnSi and Co₂FeSi, and we have no test of one spin's gap against measurement."}, "notes": ["HSE06 exaggerates a metal's splitting of the spins, and can make a half-metal of one that really has no such gap, or no moments.", "The calculation keeps the crystal's symmetry, so it could miss a gap that needs orbitals or charges to order, or atoms to pair.", "Spin–orbit coupling, which is left out, can open a gap in a partly filled 4d or 5d shell.", "An atomic sphere holds only a third to three quarters of a 4d or 5d ion's spin.", "The remaining notes are on the crystal's structure and ground state.", "Without a U, r²SCAN can turn an insulating oxide or halide with moments into a metal.", "The magnetic orders were compared without spin–orbit coupling, which is strong on Ir, and can change which is lowest.", "r²SCAN can give a metal moments that are too large, or that the real one lacks, and can choose the wrong order."], "caution": "The crystal's structure or ground state is in some doubt; see the notes after the results.", "structure": {"cell": {"a": 4.998, "c": 8.612}, "sites": [["Pd", "2b", 0, 0, 0], ["Ge", "2c", "1/3", "2/3", 0.25], ["Ir", "2d", "2/3", "1/3", 0.25], ["O", "12i", 0.0095, 0.3587, 0.1296]], "relaxed_in": "r²SCAN", "starting_structure": "a calculated one from the Alexandria database"}, "values": {"band_gap_eV": 0.0, "gap_of_one_spin_eV": 0.96, "sizes_of_the_largest_moments_within_atomic_spheres_μB": {"Ir": 0.55, "Pd": 0.18}}, "ground_state": {"method": "r²SCAN", "program": "dft", "energy_above_hull_meV_per_atom": 114, "band_gap_eV": 0.0, "band_gap_with_spin_orbit_eV": 0.0, "magnetic_order": "ferromagnetic"}, "notes_on_the_results": {"notes": ["It is a half-metal in HSE06: the majority spin has a gap of 0.96 eV, with the Fermi level about 0.6 eV above the gap's lower edge.", "In r²SCAN it is a half-metal too.", "The remaining notes are on the crystal's structure and ground state.", "The Pd and Ir ions lie on a symmetry axis and, by a rough count from the net moment, may have their d level partly filled, and no run started from a Jahn–Teller distortion that alternates from ion to ion. So r²SCAN could have missed a gap that needs such a distortion, or an order of the orbitals or charges.", "Spin–orbit coupling takes the ground state's density of states at the Fermi level from 0.29 to 0.36 per eV per atom."]}, "run_times": {"this_property": ["HSE06 single point with band energies, 2 runs (18 atoms, 96 k-points, bands at 10 k-points, spin-polarised): 2.0 to 2.6 min each on 16 vCPUs (AMD EPYC).", "PBEsol+U single point, 8 runs (18 atoms, 18 k-points, spin-polarised): 9 to 21 s each on 4 vCPUs (Intel Xeon), summing to 2.0 min.", "PBEsol+U search for the lowest filling of the orbitals (18 atoms, 18 k-points, spin-polarised, light settings): 91 s on 4 vCPUs (Intel Xeon).", "Together these used 88 vCPU-minutes."]}}